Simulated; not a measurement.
{"formula": "Hf3Ni8Ga", "space_group": "R3m", "property": "electric field gradients and quadrupole couplings", "method": {"name": "r²SCAN", "program": "our DFT code", "known_error": "In our tests on 74 crystals, none a known magnet or with a U, 83 quadrupole couplings lay typically 10% from the measured ones, but small ones can be far off, and in four salts with nearly degenerate d orbitals Fe's Mössbauer splittings were mostly 1.6 to 3 times too large."}, "notes": ["The gradients are for atoms at rest. Vzz is the tensor's principal value of largest size. A coupling is the size of eQVzz/h, for the isotope's tabulated quadrupole moment Q (Stone, IAEA, INDC(NDS)-0833, 2021). A site's number counts its element's sites in the structure's order.", "Spin–orbit coupling is left out, which can move the gradients at and beside Hf. In our tests it moved some heavy elements' by next to nothing, and Bi's in Bi₂Se₃ by over half.", "The gradient at Ni1, Ni2, Ni3 and Ni4 is less sure than the known error says. In our repeats of gradients over 0.3 × 10²¹ V/m² that passed our other checks, our DFT code's and VASP's sizes differed by over a quarter at 17 of 48 sites of Ni and 12 of 44 of Ir, against 4% of all others.", "The gradients are those of the magnetic state, whose order, uneven filling of the orbitals or slight distortion can give a site a gradient or an asymmetry that the structure's symmetry forbids. Where it makes a site's atoms differ, the largest is given. An NQR line leaves out the hyperfine field of that order, which would split it."], "caution": "Some of these results are doubtful; see the notes after them.", "values": {"sites": {"Hf1": {"Vzz_1e21_V_per_m2": -3.03, "asymmetry": 0.0, "isotope": "177Hf", "quadrupole_coupling_size_MHz": 247, "highest_NQR_line_MHz": 52.8}, "Hf2": {"Vzz_1e21_V_per_m2": -1.04, "asymmetry": 0.0, "isotope": "177Hf", "quadrupole_coupling_size_MHz": 84.8, "highest_NQR_line_MHz": 18.2}, "Hf3": {"Vzz_1e21_V_per_m2": 7.42, "asymmetry": 0.0, "isotope": "177Hf", "quadrupole_coupling_size_MHz": 605, "highest_NQR_line_MHz": 130}, "Ni1": {"Vzz_1e21_V_per_m2": -4.71, "asymmetry": 0.0, "isotope": "61Ni", "quadrupole_coupling_size_MHz": 18.5, "highest_NQR_line_MHz": 9.23}, "Ni2": {"Vzz_1e21_V_per_m2": -3.28, "asymmetry": 0.0, "isotope": "61Ni", "quadrupole_coupling_size_MHz": 12.9, "highest_NQR_line_MHz": 6.43}, "Ni3": {"Vzz_1e21_V_per_m2": -3.33, "asymmetry": 0.03, "isotope": "61Ni", "quadrupole_coupling_size_MHz": 13.0, "highest_NQR_line_MHz": 6.51}, "Ni4": {"Vzz_1e21_V_per_m2": -4.91, "asymmetry": 0.2, "isotope": "61Ni", "quadrupole_coupling_size_MHz": 19.2, "highest_NQR_line_MHz": 9.68}, "Ga": {"Vzz_1e21_V_per_m2": -0.2, "asymmetry": 0.0, "Vzz_axis": "along c (towards a neighbouring Hf)", "isotope": "69Ga", "quadrupole_coupling_size_MHz": 0.815, "highest_NQR_line_MHz": 0.407}}}, "structure": {"cell": {"a": 4.802, "c": 23.527}, "sites": [["Hf", "3a", 0, 0, 0], ["Hf", "3a", 0, 0, 0.1273], ["Hf", "3a", 0, 0, 0.5137], ["Ni", "3a", 0, 0, 0.3174], ["Ni", "3a", 0, 0, 0.8182], ["Ni", "9b", 0.1656, 0.8344, 0.4021], ["Ni", "9b", 0.1684, 0.8316, 0.9009], ["Ga", "3a", 0, 0, 0.6386]], "relaxed_in": "r²SCAN", "starting_structure": "a guess, made by putting other elements into a known structure and scaling its cell"}, "ground_state": {"method": "r²SCAN", "program": "our DFT code", "energy_above_hull_meV_per_atom": 75, "magnetic_order": "ferromagnetic", "kind_of_order_is_decided_in_this_method": false}, "notes_on_the_results": {"notes": ["At Ga, a coarser mesh of k-points changes the gradient by 5%.", "By Löwdin's projections, Ga's p orbital along the axis of Vzz holds 0.89 electrons, and the two across it 0.90 each on average. These counts move charge from anions to cations, so they compare only between sites with like neighbours, and to about 0.03 electron. In our tests an imbalance of under 0.2 electron followed the gradient poorly.", "At Hf1, Hf2, Hf3, Ni1, Ni2, Ni3 and Ni4, a coarser mesh of k-points may change the gradient by up to a quarter, or by 0.04 × 10²¹ V/m² where it is small.", "The remaining notes are on the crystal's structure and ground state.", "The magnetic order is undecided, since the lowest states are too close to rank with confidence. DFT often gives a metal weak moments that the real one lacks, so this one's may not be real."]}, "run_times": {"this_property": ["Our DFT code, r²SCAN single point with electric field gradients, 2 runs (12 atoms, spin-polarised): 95 s (500 k-points) and 2.7 min (1,323 k-points) on 16 vCPUs (AMD EPYC).", "Our DFT code, r²SCAN single point (12 atoms, 500 k-points, spin-polarised): 4.1 min on 16 vCPUs (Intel Xeon).", "Together these used 2.2 vCPU-hours."]}}